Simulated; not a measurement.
{"formula": "NaLiO", "space_group": "P4/nmm", "property": "spin–orbit splittings at the band edges", "method": {"name": "r²SCAN with spin–orbit coupling", "program": "dft", "known_error": "In our tests on 11 semiconductors with no atom heavier than tellurium, r²SCAN's split-off energies were typically 5% under the measured ones (in Carrier and Wei, arXiv:cond-mat/0403409), while its gaps are usually too narrow, and its spin splittings have had only one test against measurement (Sakano et al., arXiv:1205.3005)."}, "notes": ["The bands, and so the gap, were made self-consistent with spin–orbit coupling, with no atom moved.", "The crystal has an inversion, which with time reversal keeps every level twofold, so no band's spins are split.", "The remaining notes are on the crystal's structure and ground state.", "The gap in r²SCAN is typically 20 to 30% too narrow, by our tests."], "values": {"r²SCAN_gap_without_the_coupling_eV": 4.22, "r²SCAN_gap_with_the_coupling_eV": 4.21, "valence_top_at": "Γ", "conduction_bottom_at": "Γ", "valence_spin_splitting_meV": 0, "valence_spin_splitting_coefficient_α_eV_Å": 0, "conduction_spin_splitting_meV": 0, "conduction_spin_splitting_coefficient_α_eV_Å": 0}, "structure": {"origin_choice": 2, "cell": {"a": 3.347, "c": 5.306}, "sites": [["Na", "2c", 0.25, 0.25, 0.3562], ["Li", "2a", 0.75, 0.25, 0], ["O", "2c", 0.25, 0.25, 0.8001]], "relaxed_in": "r²SCAN", "starting_structure": "a calculated one from the Open Quantum Materials Database"}, "ground_state": {"method": "r²SCAN", "program": "dft", "energy_above_hull_meV_per_atom": 8, "magnetic_order": "none"}, "notes_on_the_results": {"notes": ["Without the coupling, the valence edge at Γ has three levels within 295 meV. With it, the second pair of levels there lies 21 meV lower than the first, and the third 306 meV lower. The closest fit to one threefold level has a split-off energy of 33 meV. That doesn't count as a value, since unrelated levels can fit so small an energy by chance.", "Without the coupling, the conduction edge isn't a threefold level that lies clear of the other bands, so it gets no split-off energy."]}, "run_times": {"this_property": ["r²SCAN+SOC single point with band energies (6 atoms, 150 k-points, with a search for the band edges over many further k-points): 4 s on 16 vCPUs (Intel Xeon)."]}}